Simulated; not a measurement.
{"formula": "TlCo2S2", "space_group": "I4/mmm", "property": "electric field gradients and quadrupole couplings", "method": {"name": "r²SCAN", "program": "dft", "known_error": "In our tests on 74 crystals, none a known magnet or with a U, 83 quadrupole couplings lay typically 10% from the measured ones, but small ones can be far off, and in four salts with nearly degenerate d orbitals Fe's Mössbauer splittings were mostly 1.6 to 3 times too large."}, "notes": ["The gradients are for atoms at rest. Vzz is the tensor's principal value of largest size. A coupling is the size of eQVzz/h, for the isotope's tabulated quadrupole moment Q (Stone, IAEA, INDC(NDS)-0833, 2021).", "Spin–orbit coupling is left out, which can move the gradients at and beside Tl. In our tests it moved some heavy elements' by next to nothing, and Bi's in Bi₂Se₃ by over half.", "We haven't compared a gradient at Tl with measurement, so the known error doesn't cover it.", "The gradients are those of the magnetic state, whose order, uneven filling of the orbitals or slight distortion can give a site a gradient or an asymmetry that the structure's symmetry forbids. Where it makes a site's atoms differ, the largest is given. An NQR line leaves out the hyperfine field of that order, which would split it.", "The remaining notes are on the crystal's structure and ground state.", "r²SCAN can give a metal moments that are too large, or that the real one lacks, and can choose the wrong order.", "r²SCAN puts the magnetic metals Cr, Fe and Co too low in energy beside many of their compounds, so this crystal's energy above the hull may be too high."], "caution": "Some of these results are doubtful; see the notes after them.", "structure": {"cell": {"a": 3.656, "c": 14.092}, "sites": [["Tl", "2a", 0, 0, 0], ["Co", "4d", 0, 0.5, 0.25], ["S", "4e", 0, 0, 0.3514]], "relaxed_in": "r²SCAN", "starting_structure": "a measured one from the Crystallography Open Database"}, "values": {"sites": {"Tl": {"Vzz_1e21_V_per_m2": -1.08, "asymmetry": 0.0}, "Co": {"Vzz_1e21_V_per_m2": 1.85, "asymmetry": 0.0, "Vzz_axis": "along c", "isotope": "59Co", "quadrupole_coupling_size_MHz": 18.7, "highest_NQR_line_MHz": 4.02}, "S": {"Vzz_1e21_V_per_m2": -0.53, "asymmetry": 0.0, "isotope": "33S", "quadrupole_coupling_size_MHz": 0.894, "highest_NQR_line_MHz": 0.447}}}, "ground_state": {"method": "r²SCAN", "program": "dft", "energy_above_hull_meV_per_atom": 54, "magnetic_order": "antiferromagnetic"}, "notes_on_the_results": {"notes": ["By Löwdin's projections, Co's d orbitals hold 7.70 electrons, and dxy + dx²−y² − (dxz + dyz)/2 − dz² is +0.06, with z along the axis of Vzz. These counts move charge from anions to cations, so they compare only between sites with like neighbours, and to about 0.03 electron. A positive imbalance makes Vzz more positive, but uneven p orbitals, which aren't counted, often outweigh it.", "At Tl and S, a coarser mesh of k-points may change the gradient by up to a quarter, or by 0.04 × 10²¹ V/m² where it is small.", "The remaining notes are on the crystal's structure and ground state.", "Its cell's c ends 9% longer than in the measured structure from which it began, which is beyond the usual error."]}, "run_times": {"this_property": ["r²SCAN single point with electric field gradients, 2 runs (10 atoms, spin-polarised): 39 s (972 k-points) and 59 s (1,936 k-points) on 16 vCPUs (AMD EPYC).", "r²SCAN single point (10 atoms, 484 k-points, spin-polarised): 24 s on 16 vCPUs (AMD EPYC).", "Together these used 33 vCPU-minutes."]}}